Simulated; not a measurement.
{"formula": "Sc4Mg3Au", "space_group": "P4/mmm", "property": "orbital make-up of the electronic states", "method": {"name": "r²SCAN, with Löwdin's projections of the states", "program": "our DFT code", "known_error": "In our tests on 61 crystals, our DFT code and VASP agreed within 0.05 eV on a centre and 1 point on a share nine times in ten, but another choice of orbitals often changes a share by 10 to 60% of itself, and typically moves a centre by 0.1 eV, or by 0.3 for an early metal's d and 0.7 for a metal's p."}, "notes": ["Our DFT code projects the states on free atoms' orbitals, made orthogonal by Löwdin's method, and our own script averages over energy, so counts and shares are approximate.", "A shell's centre is the mean energy of the middle 80% of its filled states, over all its element's atoms, and its marks are the means around their 10% and 90% points. Its count includes its share of the bonds, so a formally empty shell has one too.", "Energies are from the Fermi level, and states are counted down to −12 eV, or −17 for Sc 3d. A shell may have gaps between its marks, so its centre is a mean and needn't be a level. Weight in a distant band can pull a mark far out, and the centre too.", "Densities of states are of both spins, and are converged to about 5%, except beside narrow peaks and in dips. Those at the Fermi level are averaged over about 0.1 eV, so beside a steep edge they take in its tail.", "The rest of the states lies in shells that aren't named, such as most elements' outer s, or in no orbital, as between the atoms. Most metals' empty p shells aren't projected on, so their neighbours' counts and shares take in part of that weight.", "The d shell of Sc is wide enough to take in part of the neighbours' states, so its weight in the filled states and at the Fermi level can be too high.", "These states are calculated without spin–orbit coupling, which would split Au 5d."], "caution": "The crystal's structure or ground state is in some doubt; see the notes after the results.", "values": {"filled_shells": {"Sc 3d": {"electrons_per_atom": 2.0, "centre_eV": -1.16, "lower_mark_eV": -3.8, "upper_mark_eV": -0.2}, "Au 5d": {"electrons_per_atom": 9.6, "centre_eV": -5.22, "lower_mark_eV": -5.7, "upper_mark_eV": -4.4}}, "states_at_the_fermi_level_per_eV_per_atom": 0.68, "mean_states_per_eV_per_atom_in_ranges_from_the_fermi_level": {"−1.5 to 0 eV": 0.75, "−0.3 to 0 eV": 0.88, "0 to 0.3 eV": 0.78, "0 to 1.5 eV": 1.07}, "shares_at_the_fermi_level_percent": {"Sc 3d": 71, "Au 5d": 1, "the rest": 28}, "states_at_the_fermi_level_per_eV_per_atom_of_its_element": {"Sc 3d": 0.96, "Au 5d": 0.078}}, "structure": {"cell": {"a": 3.523, "c": 14.222}, "sites": [["Sc", "2g", 0, 0, 0.132], ["Sc", "2g", 0, 0, 0.3895], ["Mg", "1c", 0.5, 0.5, 0], ["Mg", "2h", 0.5, 0.5, 0.2584], ["Au", "1d", 0.5, 0.5, 0.5]], "relaxed_in": "r²SCAN", "starting_structure": "a calculated one from the Alexandria database"}, "ground_state": {"method": "r²SCAN", "program": "our DFT code", "energy_above_hull_meV_per_atom": 38, "magnetic_order": "antiferromagnetic", "kind_of_order_is_decided_in_this_method": false}, "notes_on_the_results": {"notes": ["Within 1.5 eV of the Fermi level the density of states, per eV and atom and averaged over about 0.1 eV, is highest (1.52) at +1.35 eV. Within 1.5 eV of the Fermi level it is lowest (0.44) at the lower end of that range.", "The remaining notes are on the crystal's structure and ground state.", "The magnetic order is undecided, since the lowest states are too close to rank with confidence. DFT often gives a metal weak moments that the real one lacks, so this one's may not be real."]}, "run_times": {"this_property": ["Our DFT code, r²SCAN single point with density of states (8 atoms, 300 k-points, 1,805-point k-mesh for the density of states, spin-polarised): 51 s on 16 vCPUs (AMD EPYC)."]}}